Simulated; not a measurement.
{"formula": "HoNi5Ge3", "space_group": "Pnma", "property": "relaxed structure and formation energy", "method": {"name": "r²SCAN", "program": "our DFT code", "known_error": "On compounds of trivalent lanthanides with 4f in the core in our tests, it missed measured volumes by 1.5% and five formation enthalpies by 0.1 eV per atom on average. Its competing phases and elements may have used any of our builds. Put on one zero, their energies agreed within 0.13 meV per atom in nine of ten, but about one magnetic run in fifty ended in another state."}, "notes": ["A learned potential took the relaxation's first steps, and DFT finished it. No distortion of lower symmetry was looked for, except any that an order of spins or orbitals brings, so the crystal may be unstable against one.", "The hull is built from a list of measured and predicted phases of these elements, in the same method. Most of those were relaxed by a learned potential and then loosely by DFT, which in a few left the potential's cell as it was.", "The states at the Fermi level are averaged over about 0.1 eV.", "A label such as Ni1 counts that element's sites, in the structure's order.", "The formation energy is relative to hcp Ho (taken without spin, though weak 5d moments would lower that metal by about 20 meV per atom in r²SCAN with 4f frozen), ferromagnetic fcc Ni and diamond Ge.", "Our list of phases has no other structure of this formula, so none was compared.", "Ho is calculated as trivalent, with its 4f electrons held in the core, so their moment and levels are left out. Its PAW file is pslibrary's, regenerated with an added f projector that was set by agreement with VASP.", "Holding 4f in the core leaves false steps in formation energy from one lanthanide to the next. The energy above the hull mostly cancels these steps. A frozen 4f shell overstates the lanthanides' contraction."], "structure": {"cell": {"a": 18.894, "b": 3.82, "c": 6.775}, "sites": [["Ho", "4c", 0.1452, 0.25, 0.1213], ["Ni", "4c", 0.0132, 0.25, 0.3827], ["Ni", "4c", 0.1123, 0.25, 0.6431], ["Ni", "4c", 0.2923, 0.25, 0.9271], ["Ni", "4c", 0.3001, 0.25, 0.3125], ["Ni", "4c", 0.4956, 0.25, 0.6338], ["Ge", "4c", 0.2367, 0.25, 0.6186], ["Ge", "4c", 0.4136, 0.25, 0.9083], ["Ge", "4c", 0.4245, 0.25, 0.3519]], "relaxed_in": "r²SCAN", "before_relaxation": {"source": "a calculated one from the Materials Project", "space_group": "Pnma", "cell": {"a": 18.89, "b": 3.817, "c": 6.782}, "sites": [["Ho", "4c", 0.1454, 0.25, 0.1209], ["Ni", "4c", 0.0129, 0.25, 0.3817], ["Ni", "4c", 0.1121, 0.25, 0.6408], ["Ni", "4c", 0.2925, 0.25, 0.9253], ["Ni", "4c", 0.2998, 0.25, 0.3112], ["Ni", "4c", 0.4958, 0.25, 0.6327], ["Ge", "4c", 0.2365, 0.25, 0.6171], ["Ge", "4c", 0.414, 0.25, 0.9068], ["Ge", "4c", 0.4242, 0.25, 0.3518]]}}, "values": {"formation_energy_eV_per_atom": -0.53, "energy_above_hull_meV_per_atom": 0, "band_gap_eV": 0.0, "states_at_fermi_level_per_eV_per_atom": 0.45, "unenhanced_sommerfeld_coefficient_mJ_per_K2_per_mol_of_atoms": 1.06, "density_g_per_cm3": 9.19, "volume_Å3_per_atom": 13.58, "magnetic_order_without_4f_moments": "none", "dimensions_of_bonding": 3, "is_polar": false, "nearest_neighbours_Å": {"Ni–Ge": 2.3, "Ho–Ge": 2.94}, "neighbours": {"Ho": "6 Ge (4 at 2.94 and 2 at 2.95 Å) and 11 Ni at 3.02 to 3.31 Å", "Ni1": "4 Ge (1 at 2.31, 1 at 2.35 and 2 at 2.36 Å), 5 Ni (2 at 2.53, 2 at 2.55 and 1 at 2.57 Å) and 1 Ho at 3.06 Å [2 more Ni at 3.05 Å]", "Ni2": "5 Ge (1 at 2.36, 2 at 2.48 and 2 at 2.53 Å), 8 Ni at 2.57 to 3.05 Å and 1 Ho at 3.30 Å", "Ni3": "4 Ge (1 at 2.30, 1 at 2.34 and 2 at 2.37 Å), 5 Ni (1 at 2.61, 2 at 2.70 and 2 at 3.01 Å) and 3 Ho (2 at 3.06 and 1 at 3.08 Å)", "Ni4 and Ni5": "4 Ge at 2.33 to 2.44 Å, 5 Ni at 2.55 to 2.78 Å and 3 Ho at 3.02 to 3.31 Å [more Ni from 3.29 Å]", "Ge1 and Ge3": "7 Ni at 2.31 to 2.48 Å and 2 Ho at 2.94 to 2.95 Å", "Ge2": "7 Ni at 2.30 to 2.53 Å and 2 Ho at 2.94 Å"}, "shortest_distances_of_other_pairs_Å": {"Ge–Ge": 3.01, "Ho–Ho": 3.82}, "lowest_mixture_of_other_formulas": [{"formula": "Ho2Ni12Ge7", "space_group": "P-6", "share_of_atoms": 0.778, "formation_energy_eV_per_atom": -0.483, "structure_is_from": "Alexandria"}, {"formula": "HoNi3Ge2", "space_group": "C2/m", "share_of_atoms": 0.222, "formation_energy_eV_per_atom": -0.631, "structure_is_from": "Alexandria"}], "energy_above_that_mixture_meV_per_atom": -14}, "notes_on_the_results": {"notes": ["The relaxed crystal is itself among the listed phases, one from the Materials Project, and the Materials Project or the COD lists a sample in its space group.", "No lower state came from starting with parallel or opposed spins."]}, "run_times": {"relaxation_and_ground_state": ["The learned potential PET-OMat, first guess at the structure, which DFT may not use (36 atoms): 8 s on 4 vCPUs (AMD EPYC).", "Our DFT code, r²SCAN single point (36 atoms, 18 k-points, spin-polarised): 94 s on 4 vCPUs (Intel Xeon).", "Our DFT code, r²SCAN single point, 15 runs: from 9 s (36 atoms, 80 k-points, light settings) to 2.8 min (36 atoms, 80 k-points, spin-polarised, light settings) on 16 vCPUs, summing to 16 min.", "Our DFT code, r²SCAN relaxation (36 atoms, 80 k-points, 6 steps): 22 s on 16 vCPUs (AMD EPYC).", "Our DFT code, r²SCAN single point with band energies (36 atoms, 100 k-points, bands at 120 k-points): 1.7 min on 16 vCPUs (Intel Xeon).", "Together these used 4.9 vCPU-hours."]}}